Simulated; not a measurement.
{"formula": "C7H7MnN7O", "space_group": "Cc", "property": "band gap and magnetic moments under pressure", "method": {"name": "r²SCAN+rVV10, from cells of slightly less and more volume with the shape and atoms relaxed, at 0 K", "program": "dft", "known_error": "In our tests of r²SCAN on nine mostly stiff crystals without moments, the gap's dE/d ln V was on average 1.0 eV from the measured one and its dE/dP 7 meV per GPa, though a soft crystal's error per GPa can be many times that, and those tests say nothing of a magnet's slopes."}, "notes": ["The remaining notes are on the crystal's structure and ground state.", "r²SCAN makes azides too stable beside N₂. So an azide can seem stable though the real one would release energy by giving off N₂.", "Without a U, the gap in r²SCAN+rVV10 of a compound with moments on an open d shell can be several times too narrow.", "r²SCAN+rVV10 can choose the wrong magnetic order, or give one to a crystal that really has none."], "caution": "Some of these results are doubtful; see the notes after them.", "structure": {"cell": {"a": 11.218, "b": 11.21, "c": 8.487, "beta": 115.63}, "sites": [["Mn", "4a", 0.0006, 0.173, 0.002], ["C", "4a", 0.0941, 0.3964, 0.5924], ["C", "4a", 0.1395, 0.4866, 0.521], ["C", "4a", 0.1601, 0.2878, 0.6313], ["C", "4a", 0.2498, 0.4656, 0.4904], ["C", "4a", 0.2698, 0.2742, 0.597], ["C", "4a", 0.3127, 0.0624, 0.7222], ["C", "4a", 0.35, 0.1632, 0.6388], ["O", "4a", 0.4473, 0.1585, 0.6073], ["N", "4a", 0.0471, 0.0594, 0.3421], ["N", "4a", 0.1018, 0.1153, 0.2762], ["N", "4a", 0.1893, 0.2243, 0.0212], ["N", "4a", 0.2949, 0.2356, 0.1372], ["N", "4a", 0.3133, 0.3617, 0.5265], ["N", "4a", 0.4026, 0.2456, 0.2479], ["N", "4a", 0.4929, 0.5062, 0.4112], ["H", "4a", 0.0097, 0.4102, 0.6204], ["H", "4a", 0.0921, 0.4271, 0.9907], ["H", "4a", 0.1269, 0.2164, 0.6884], ["H", "4a", 0.2143, 0.0285, 0.637], ["H", "4a", 0.2899, 0.466, 0.9366], ["H", "4a", 0.3055, 0.0927, 0.8403], ["H", "4a", 0.3843, -0.0096, 0.7548]], "relaxed_in": "r²SCAN+rVV10", "starting_structure": "a measured one from the Crystallography Open Database"}, "values": {"gap_slope_with_pressure_meV_per_GPa": -36.4, "gap_slope_with_log_volume_eV": 0.6, "least_direct_gap_slope_with_log_volume_eV": 0.99, "log_moment_slope_with_log_volume": 0.01, "hydrostatic_bulk_modulus_GPa": 16.5}, "ground_state": {"method": "r²SCAN+rVV10", "program": "dft", "energy_above_hull_meV_per_atom": 319, "band_gap_eV": 1.12, "magnetic_order": "antiferromagnetic"}, "notes_on_the_results": {"notes": ["With 2% less and more volume (steps of 0.02 in ln V), and the shape and atoms relaxed, in the same magnetic order, the pressure changes by +0.35 and −0.30 GPa, which is a bulk modulus of 16.5 GPa. Each 1% of volume changes a by 0.05%, b by 0.53% and c by 0.39%, and the angles too.", "The r²SCAN+rVV10 gap changes by −12 meV when squeezed and by +12 meV when stretched, so dE/d ln V is 0.60 eV and dE/dP is −36.4 meV per GPa.", "The least direct gap changes by −20 meV when squeezed and by +19 meV when stretched, so its dE/d ln V is 0.99 eV and its dE/dP is −60.4 meV per GPa.", "The integral of the spin density's size, which is 0.22 μB per atom, changes by −0.02% when squeezed and by +0.02% when stretched, so d ln m/d ln V is 0.01.", "A slope of under 1 eV in the volume is within the method's error, so even its sign is unsure."]}, "run_times": {"this_property": ["r²SCAN+rVV10 relaxation in a fixed cell, 9 runs (46 atoms, 100 k-points, spin-polarised): from 2.6 min (4 steps) to 6.0 min (10 steps) on 16 vCPUs (AMD EPYC), summing to 36 min.", "r²SCAN+rVV10 single point with band energies, 3 runs (46 atoms, 100 k-points, bands at 80 k-points, spin-polarised): 86 s to 2.3 min each on 16 vCPUs (AMD EPYC), summing to 5.5 min.", "Together these used 11 vCPU-hours."]}}